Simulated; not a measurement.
{"formula": "ZnSnP2", "space_group": "I-42d", "property": "the optical frequencies, with the atoms that move in each", "method": {"name": "lattice dynamics at Γ, starting from the crystal as relaxed in optB88-vdW", "program": "VASP 6.6.1", "run_in": "optB88-vdW", "as_run": ["VASP calculated the vibrations at Γ from displacements in optB88-vdW, for the relaxed crystal."], "in_general": "The harmonic frequencies at the zone centre of the primitive cell are calculated in the ground state's own method and magnetic order, for a metal or an insulator. They leave out the longitudinal shift, anharmonicity and the rest of the zone, so they can't show that a crystal is stable. Against 15 or more crystals' measurements, r²SCAN's and HSE06's highest frequency was typically 2 or 3% off, more if soft. Our DFT code gives the force constants, or VASP the forces on displaced atoms, from which our own scripts take them. The scripts impose the crystal's symmetry and the acoustic sum rule, and find the modes."}, "notes": ["VASP calculated the vibrations at Γ from displacements in optB88-vdW, for the relaxed crystal."], "values": {"lowest_optical_vibration_at_Γ_in_cm⁻¹": 78, "highest_vibration_at_Γ_without_the_longitudinal_shift_in_cm⁻¹": 339}, "structure": {"cell": {"a": 5.697, "c": 11.429}, "sites": [["Zn", "4a", 0, 0, 0], ["Sn", "4b", 0, 0, 0.5], ["P", "8d", 0.227, 0.25, 0.125]], "relaxed_in": "optB88-vdW", "starting_structure": "a calculated one from the Materials Project"}, "notes_on_the_results": {"notes": ["Optical vibrations at Γ in cm⁻¹, each with the element that has the largest share of its kinetic energy: 78 (×2, 46% Sn), 94 (52% Zn), 98 (47% Sn), 109 (×2, 45% Zn), 167 (×2, 66% Zn), 194 (53% Zn), 288 (100% P), 289 (100% P), 301 (×2, 78% P), 304 (74% P), 310 (×2, 81% P), 316 (×2, 85% P), 319 (100% P), 337 (89% P), 339 (89% P). In a polar crystal these are the transverse frequencies.", "Each element's frequency in cm⁻¹, if one of its atoms moved in every primitive cell, all in step, with the other atoms held, as a root mean square over sites and directions: Zn 160, Sn 155 and P 290. The root mean square of all the frequencies at Γ, with the three acoustic ones as zero, is 234 cm⁻¹."]}, "run_times": {"this_calculation": ["VASP, optB88-vdW forces in one displaced cell for Γ phonons, 7 runs (8 atoms, 200 k-points): 2.0 to 3.7 min each on 16 vCPUs, summing to 21 min."]}}